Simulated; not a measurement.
{"series": "Ions by the loss of NtBu from M(NtBu)F2, in the gas", "what_changes": "the central atom, M", "about": "These values are gathered from the members' own records, and the series may have further members that aren't given here. A pair of members is compared in the methods that have both. The methods disagree on it if two put it in opposite orders, each by more than any stated margin, and it's otherwise too close to tell if one is within that margin. Signs are counted likewise. A percentage is null where the mean size is within the margin. Agreement between methods doesn't show that they're right.", "quantities": [{"quantity": "the threshold at 0 K of dissociative attachment, with the electron on what is lost, in eV", "methods_and_checks": ["A threshold is the least energy that an electron has to bring for the parts at rest, with no barrier or resonance calculated, and a negative one means that the step gives out energy. Single points in PySCF, in a triple-zeta basis with diffuse functions (quadruple zeta for CCSD(T)), on ωB97X-D3(BJ) structures, with a shared spin–orbit shift and, unless the value is vertical, zero-point energy. A member may never have been made. Each ion has the lowest form that any start reached. Other isomers weren't searched for, and may lie lower. Thresholds of attachment aren't checked against measurements."], "members": [{"member": "e⁻ + Nb(NtBu)F2 → NbF2 + NtBu⁻", "ωB97M-V": 4.8, "PBE0-D3(BJ)": 4.83, "r²SCAN-D4": 4.82, "B2GP-PLYP-D3(BJ)": 5.24}, {"member": "e⁻ + Ta(NtBu)F2 → TaF2 + NtBu⁻", "note": "The methods disagree on the spin of TaF2: the doublet is lower in ωB97M-V, by up to 0.05 eV. The relaxed TaF2 is taken as the quartet in every method.", "ωB97M-V": 5.66, "PBE0-D3(BJ)": 5.62, "r²SCAN-D4": 5.59, "B2GP-PLYP-D3(BJ)": 6.01}, {"member": "e⁻ + Mo(NtBu)F2 → MoF2 + NtBu⁻", "ωB97M-V": 4.5, "PBE0-D3(BJ)": 4.57, "r²SCAN-D4": 4.56, "B2GP-PLYP-D3(BJ)": 4.93}], "agreement": {"margin": 0.05, "all methods": {"on_each_member's_sign": {"agree": 3, "disagree": 0}, "on_each_pair's_order": {"agree": 3, "disagree": 0}}, "PBE0-D3(BJ) against ωB97M-V": {"on_each_member's_sign": {"agree": 3, "disagree": 0}, "on_each_pair's_order": {"agree": 3, "disagree": 0}, "mean_difference": 0.02, "mean_absolute_difference_as_percent_of_the_mean_size": 0.9, "mean_absolute_difference_in_changes_between_members_as_percent_of_their_mean_size": 9.5}, "r²SCAN-D4 against ωB97M-V": {"on_each_member's_sign": {"agree": 3, "disagree": 0}, "on_each_pair's_order": {"agree": 3, "disagree": 0}, "mean_difference": 0.00333, "mean_absolute_difference_as_percent_of_the_mean_size": 1.0, "mean_absolute_difference_in_changes_between_members_as_percent_of_their_mean_size": 11.2}, "B2GP-PLYP-D3(BJ) against ωB97M-V": {"on_each_member's_sign": {"agree": 3, "disagree": 0}, "on_each_pair's_order": {"agree": 3, "disagree": 0}, "mean_difference": 0.407, "mean_absolute_difference_as_percent_of_the_mean_size": 8.2, "mean_absolute_difference_in_changes_between_members_as_percent_of_their_mean_size": 7.8}}}, {"quantity": "the threshold at 0 K of dissociative ionisation, in eV", "methods_and_checks": ["A threshold is the least energy that an electron has to bring for the parts at rest, with no barrier or resonance calculated, and a negative one means that the step gives out energy. Single points in PySCF, in a triple-zeta basis with diffuse functions (quadruple zeta for CCSD(T)), on ωB97X-D3(BJ) structures, with a shared spin–orbit shift and, unless the value is vertical, zero-point energy. A member may never have been made. Each ion has the lowest form that any start reached. Other isomers weren't searched for, and may lie lower. The check that follows covers only the members that are marked as within it. On 16 measured thresholds of dissociative ionisation (of halomethanes, three hydrides and three carbonyls), ωB97M-V is off by a mean of 0.25 eV (2.1%), which passes the limit of 3% that was set beforehand, as do its trends."], "members": [{"member": "e⁻ + Nb(NtBu)F2 → NbF2⁺ + NtBu + 2 e⁻", "ωB97M-V": 13.01, "PBE0-D3(BJ)": 13.15, "r²SCAN-D4": 13.39, "B2GP-PLYP-D3(BJ)": 13.56}, {"member": "e⁻ + Ta(NtBu)F2 → TaF2⁺ + NtBu + 2 e⁻", "ωB97M-V": 13.93, "PBE0-D3(BJ)": 13.92, "r²SCAN-D4": 13.9, "B2GP-PLYP-D3(BJ)": 14.29}, {"member": "e⁻ + Mo(NtBu)F2 → MoF2⁺ + NtBu + 2 e⁻", "ωB97M-V": 13.45, "PBE0-D3(BJ)": 13.55, "r²SCAN-D4": 13.73, "B2GP-PLYP-D3(BJ)": 13.92}], "agreement": {"margin": 0.05, "all methods": {"on_each_member's_sign": {"agree": 3, "disagree": 0}, "on_each_pair's_order": {"agree": 3, "disagree": 0}}, "PBE0-D3(BJ) against ωB97M-V": {"on_each_member's_sign": {"agree": 3, "disagree": 0}, "on_each_pair's_order": {"agree": 3, "disagree": 0}, "mean_difference": 0.0767, "mean_absolute_difference_as_percent_of_the_mean_size": 0.6, "mean_absolute_difference_in_changes_between_members_as_percent_of_their_mean_size": 16.3}, "r²SCAN-D4 against ωB97M-V": {"on_each_member's_sign": {"agree": 3, "disagree": 0}, "on_each_pair's_order": {"agree": 3, "disagree": 0}, "mean_difference": 0.21, "mean_absolute_difference_as_percent_of_the_mean_size": 1.7, "mean_absolute_difference_in_changes_between_members_as_percent_of_their_mean_size": 44.6}, "B2GP-PLYP-D3(BJ) against ωB97M-V": {"on_each_member's_sign": {"agree": 3, "disagree": 0}, "on_each_pair's_order": {"agree": 3, "disagree": 0}, "mean_difference": 0.46, "mean_absolute_difference_as_percent_of_the_mean_size": 3.4, "mean_absolute_difference_in_changes_between_members_as_percent_of_their_mean_size": 20.7}}}, {"quantity": "the threshold at 0 K of dissociative attachment, with the electron on what remains, in eV", "methods_and_checks": ["A threshold is the least energy that an electron has to bring for the parts at rest, with no barrier or resonance calculated, and a negative one means that the step gives out energy. Single points in PySCF, in a triple-zeta basis with diffuse functions (quadruple zeta for CCSD(T)), on ωB97X-D3(BJ) structures, with a shared spin–orbit shift and, unless the value is vertical, zero-point energy. A member may never have been made. Each ion has the lowest form that any start reached. Other isomers weren't searched for, and may lie lower. Thresholds of attachment aren't checked against measurements."], "members": [{"member": "e⁻ + Nb(NtBu)F2 → NbF2⁻ + NtBu", "ωB97M-V": 3.97, "PBE0-D3(BJ)": 4.21, "r²SCAN-D4": 4.4, "B2GP-PLYP-D3(BJ)": 4.48}, {"member": "e⁻ + Ta(NtBu)F2 → TaF2⁻ + NtBu", "note": "The methods disagree on the spin of TaF2⁻: the singlet is lower in r²SCAN-D4, by up to 0.10 eV. The relaxed TaF2⁻ is taken as the triplet in every method.", "ωB97M-V": 4.42, "PBE0-D3(BJ)": 4.61, "r²SCAN-D4": 4.8, "B2GP-PLYP-D3(BJ)": 4.87}, {"member": "e⁻ + Mo(NtBu)F2 → MoF2⁻ + NtBu", "note": "The quartet of MoF2⁻ lies too close to its sextet to be sure of its spin.", "ωB97M-V": 3.49, "PBE0-D3(BJ)": 3.38, "r²SCAN-D4": 3.51, "B2GP-PLYP-D3(BJ)": 3.81}], "agreement": {"margin": 0.05, "all methods": {"on_each_member's_sign": {"agree": 3, "disagree": 0}, "on_each_pair's_order": {"agree": 3, "disagree": 0}}, "PBE0-D3(BJ) against ωB97M-V": {"on_each_member's_sign": {"agree": 3, "disagree": 0}, "on_each_pair's_order": {"agree": 3, "disagree": 0}, "mean_difference": 0.107, "mean_absolute_difference_as_percent_of_the_mean_size": 4.5, "mean_absolute_difference_in_changes_between_members_as_percent_of_their_mean_size": 37.6}, "r²SCAN-D4 against ωB97M-V": {"on_each_member's_sign": {"agree": 3, "disagree": 0}, "on_each_pair's_order": {"agree": 3, "disagree": 0}, "mean_difference": 0.277, "mean_absolute_difference_as_percent_of_the_mean_size": 7.0, "mean_absolute_difference_in_changes_between_members_as_percent_of_their_mean_size": 44.1}, "B2GP-PLYP-D3(BJ) against ωB97M-V": {"on_each_member's_sign": {"agree": 3, "disagree": 0}, "on_each_pair's_order": {"agree": 3, "disagree": 0}, "mean_difference": 0.427, "mean_absolute_difference_as_percent_of_the_mean_size": 10.8, "mean_absolute_difference_in_changes_between_members_as_percent_of_their_mean_size": 20.4}}}]}